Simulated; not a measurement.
{"formula": "FeSn2F6", "space_group": "P-1", "property": "altermagnetism and spin splitting", "method": {"name": "r²SCAN+U+rVV10 (U = 2.5 eV on Fe)", "program": "dft", "known_error": "Its classing of a given order agreed with a second analysis for all 137 antiferromagnets in our tests, so it is as sure as the calculated order and structure."}, "notes": ["The values leave out spin–orbit coupling.", "The remaining notes are on the crystal's structure and ground state.", "In our tests on five chlorides and bromides, the gap in r²SCAN with a U was up to 1.5 eV too narrow. We have tested no fluoride, whose gap may be several eV too narrow.", "r²SCAN+U+rVV10 can choose the wrong magnetic order, or give one to a crystal that really has none."], "values": {"is_altermagnet": false, "largest_spin_moment_within_a_sphere_μB": 3.47}, "structure": {"cell": {"a": 4.205, "b": 5.938, "c": 5.981, "alpha": 61.4, "beta": 90.04, "gamma": 89.73}, "sites": [["Fe", "1a", 0, 0, 0], ["Sn", "2i", 0.1612, 0.3372, 0.3306], ["F", "2i", 0.2021, 0.3699, 0.8879], ["F", "2i", 0.2054, 0.8896, 0.7634], ["F", "2i", 0.2007, 0.7378, 0.3666]], "relaxed_in": "r²SCAN+U+rVV10 (U = 2.5 eV on Fe)", "starting_structure": "a calculated one from the Alexandria database"}, "ground_state": {"method": "r²SCAN+U+rVV10", "program": "dft", "energy_above_hull_meV_per_atom": 85, "magnetic_order": "antiferromagnetic"}, "notes_on_the_results": {"notes": ["In the calculated order, spins are opposed in all of the Fe–Fe pairs at 4.21 Å and in all at 5.94 Å. The real crystal's pattern can be another.", "It isn't an altermagnet, since a translation takes one spin's atoms to the other's, which makes the two spins' bands the same at every k-point. None of the orders that were searched is one.", "The remaining notes are on the crystal's structure and ground state.", "Another structure of this formula, one from Alexandria in space group P2_1/c, lies 34 meV per atom below the crystal."]}}